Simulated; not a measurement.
{"formula": "Sc2FeRu2Rh3B2", "space_group": "Pbam", "property": "orbital make-up of the electronic states", "method": {"name": "r²SCAN, with Löwdin's projections of the states", "program": "our DFT code", "known_error": "In our tests on 61 crystals, our DFT code and VASP agreed within 0.05 eV on a centre and 1 point on a share nine times in ten, but another choice of orbitals often changes a share by 10 to 60% of itself, and typically moves a centre by 0.1 eV, or by 0.3 for an early metal's d and 0.7 for a metal's p."}, "notes": ["Our DFT code projects the states on free atoms' orbitals, made orthogonal by Löwdin's method, and our own script averages over energy, so counts and shares are approximate.", "A shell's centre is the mean energy of the middle 80% of its filled states, over all its element's atoms, and its marks are the means around their 10% and 90% points. Its count includes its share of the bonds, so a formally empty shell has one too.", "Energies are from the Fermi level, and states are counted down to −12 eV, or −17 for Sc 3d and B 2p. A shell may have gaps between its marks, so its centre is a mean and needn't be a level. Weight in a distant band can pull a mark far out, and the centre too.", "Densities of states are of both spins, and are converged to about 5%, except beside narrow peaks and in dips. Those at the Fermi level are averaged over about 0.1 eV, so beside a steep edge they take in its tail.", "The rest of the states lies in shells that aren't named, such as most elements' outer s, or in no orbital, as between the atoms. Most metals' empty p shells aren't projected on, so their neighbours' counts and shares take in part of that weight.", "The d shell of Sc is wide enough to take in part of the neighbours' states, so its weight in the filled states and at the Fermi level can be too high.", "The remaining notes are on the crystal's structure and ground state.", "r²SCAN puts the magnetic metals Cr, Fe and Co too low in energy beside many of their compounds, so one that has been made can seem unstable, most of all where that element is among its competing phases.", "r²SCAN can give a metal moments that are too large, or that the real one lacks, and can choose the wrong order."], "structure": {"cell": {"a": 9.233, "b": 9.325, "c": 3.024}, "sites": [["Sc", "4g", 0.1756, 0.3236, 0], ["Fe", "2a", 0, 0, 0], ["Ru", "4h", 0.0699, 0.7853, 0.5], ["Rh", "2d", 0, 0.5, 0.5], ["Rh", "4h", 0.2165, 0.0706, 0.5], ["B", "4g", 0.121, 0.631, 0]], "relaxed_in": "r²SCAN", "starting_structure": "a calculated one from the Materials Project"}, "values": {"filled_shells": {"Sc 3d": {"electrons_per_atom": 1.8, "centre_eV": -2.55, "lower_mark_eV": -5.4, "upper_mark_eV": -0.6}, "Fe 3d": {"electrons_per_atom": 6.4, "centre_eV": -3.6, "lower_mark_eV": -5.1, "upper_mark_eV": -1.3}, "Ru 4d": {"electrons_per_atom": 7.4, "centre_eV": -2.45, "lower_mark_eV": -5.1, "upper_mark_eV": -0.7}, "Rh 4d": {"electrons_per_atom": 8.2, "centre_eV": -3.16, "lower_mark_eV": -5.5, "upper_mark_eV": -1.2}, "B 2p": {"electrons_per_atom": 2.5, "centre_eV": -4.24, "lower_mark_eV": -6.1, "upper_mark_eV": -1.2}}, "states_at_the_fermi_level_per_eV_per_atom": 0.35, "mean_states_per_eV_per_atom_in_ranges_from_the_fermi_level": {"−1.5 to 0 eV": 0.79, "−0.3 to 0 eV": 0.39, "0 to 0.3 eV": 0.35, "0 to 1.5 eV": 0.51}, "shares_at_the_fermi_level_percent": {"Rh 4d": 30, "Ru 4d": 21, "Sc 3d": 15, "B 2p": 10, "Fe 3d": 7, "the rest": 18}, "states_at_the_fermi_level_per_eV_per_atom_of_its_element": {"Sc 3d": 0.26, "Fe 3d": 0.23, "Ru 4d": 0.37, "Rh 4d": 0.35, "B 2p": 0.18}}, "ground_state": {"method": "r²SCAN", "program": "our DFT code", "energy_above_hull_meV_per_atom": 21, "magnetic_order": "antiferromagnetic"}, "notes_on_the_results": {"notes": ["Within 1.5 eV of the Fermi level the density of states, per eV and atom and averaged over about 0.1 eV, is highest (1.20) at the lower end of that range. Within 1.5 eV of the Fermi level it is lowest (0.33) at +0.75 eV."]}, "run_times": {"this_property": ["Our DFT code, r²SCAN single point with density of states (20 atoms, 192 k-points, 1,078-point k-mesh for the density of states, spin-polarised): 4.1 min on 16 vCPUs (Intel Xeon)."]}}